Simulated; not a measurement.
{"formula": "Na3Sm2TmS6", "space_group": "C2/m", "property": "refractive index and optical absorption", "method": {"name": "r²SCAN by independent particles, moved to HSE06's gap, without excitons, local fields, phonons or spin–orbit coupling", "program": "our DFT code", "known_error": "We have no test with 4f electrons held in the core, and in our tests on 54 other crystals with direct gaps over 1.2 eV, it missed the refractive index measured below the gap by 3% on average."}, "notes": ["The 4f electrons of Sm and Tm are held in the core, so every transition from or to them is missing, and the real crystal can absorb light below these onsets.", "The onsets share the error of HSE06's gap. In our tests on six semiconductors with 4f electrons in the core, HSE06's gap was narrower than the measured one, mostly an edge of absorption, by 0.35 eV on average and by up to 0.6.", "Coordinates of k are in the reciprocal axes of the conventional cell.", "The remaining notes are on the crystal's structure and ground state.", "Sm and Tm are calculated as trivalent, with their 4f electrons held in the core, so those moments and levels are left out. Their PAW files are pslibrary's, regenerated with an added f projector that was set by agreement with VASP.", "Sm's empty 4f level may really lie below the conduction band, and narrow the gap. Tm's empty 4f level may really lie below the conduction band, and narrow the gap.", "The gap in r²SCAN is usually too narrow, unless a real 4f level lies inside it."], "structure": {"cell": {"a": 6.951, "b": 12.044, "c": 7.02, "beta": 109.29}, "sites": [["Na", "2a", 0, 0, 0], ["Na", "4g", 0, 0.3334, 0], ["Sm", "4h", 0, 0.1665, 0.5], ["Tm", "2d", 0, 0.5, 0.5], ["S", "4i", 0.2521, 0, 0.7294], ["S", "8j", 0.239, 0.3377, 0.7304]], "relaxed_in": "r²SCAN", "starting_structure": "a calculated one from the Alexandria database"}, "values": {"refractive_index_at_long_wavelengths": 2.22, "electronic_permittivity": 4.94, "refractive_index_at_589_nm": 2.33, "refractive_index_at_589_nm_by_polarisation": {"perpendicular to the ab plane": 2.23, "along a": 2.38, "along b": 2.38}, "birefringence_at_long_wavelengths": 0.12, "birefringence_at_589_nm": 0.149, "abbe_number": 15, "onset_of_direct_absorption_at_1_per_μm_eV": 3.89, "onset_above_band_gap_eV": 0.74, "onset_of_direct_absorption_at_10_per_μm_eV": 3.96, "direct_absorption_at_589_nm_per_μm": 0, "efficiency_of_an_ideal_solar_cell_0.5_μm_thick_by_direct_absorption_percent": 0.2}, "ground_state": {"method": "r²SCAN", "program": "our DFT code", "energy_above_hull_meV_per_atom": 4, "magnetic_order_without_4f_moments": "none"}, "notes_on_the_results": {"notes": ["Every transition is moved up by 0.57 eV, which makes the least direct gap 3.51 eV, as in HSE06. The band gap in HSE06 is 3.16 eV, and without phonons nothing is absorbed between the two.", "The transition across r²SCAN's least direct gap, at the zone-boundary point k = (0.5, 0.5, −0.5), is forbidden or nearly so: its Kane energy 2|p|²/m is under 0.01 eV. The first transition at that point whose mean Kane energy is 1 eV or more lies 0.43 eV higher.", "Direct absorption that is under 1 per μm, but can still matter in a thick piece, begins at the least direct gap of 3.51 eV.", "The polarisations' onsets lie close together: their spread, from where one reaches 1 per μm to where all do, is 0.02 eV.", "Up to 11 eV, the mean ε₂, smoothed by 0.1 eV, has peaks of 8.4 at 4.5 eV and 9.5 at 7.2 eV.", "Sunlight (AM1.5G) offers 1.2 mA/cm² above the band gap of 3.16 eV, of which a film 500 nm thick on a mirror, with no reflection at its front, absorbs 0.1 by direct transitions. With only the radiative loss of a perfect absorber with that gap, a film's efficiency would be 0.2%. With so indirect a gap a real film also absorbs with a phonon's help, as silicon does, and could be far more efficient."]}, "run_times": {"this_property": ["Our DFT code, HSE06 single point with band energies (12 atoms, 36 k-points, bands at 3 k-points): 2.1 min on 16 vCPUs (Intel Xeon).", "Our DFT code, r²SCAN single point with independent-particle optics (12 atoms, 4×4×4 k-mesh, 115 bands, k·p interpolation between the k-points): 2.9 min on 4 vCPUs (Intel Xeon).", "Our DFT code, r²SCAN single point with independent-particle optics (12 atoms, 4×4×4 k-mesh, 1 k-point for the optics, 39 empty bands): 41 s on 4 vCPUs (Intel Xeon).", "Together these used 48 vCPU-minutes."]}}